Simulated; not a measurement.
{"material": "amorphous Al₆₈Mg₃₂ oxide", "family": "silicate glasses and oxynitrides", "design": {"base": "Al", "second": "Mg", "second_percent": 32, "third": null, "third_percent": 0, "fourth": null, "fourth_percent": 0, "nitrogen": 0}, "nominal_atomic_percent": {"Al": 29.06, "Mg": 13.68, "O": 57.26}, "method": "One cell of this glass, which learned potentials quenched from the melt and DFT then relaxed. One cell's values scatter about the glass's. Springs kept the hot anions from pairing. So fast a quench leaves more disorder than a real glass has, and the composition may really crystallise or unmix. VASP then calculated the cells in r²SCAN+rVV10 at one k-point, without spin. A learned potential proposes how the ions follow a strain or a field, and directions in which it slides are pinned. That can leave one cell's modulus a fifth too high. The moduli are Voigt's averages, an upper bound. Neighbours are counted within 1.32 times the cation's usual distance to its three nearest anions, and their means are over the cations. The mean bond length averages each kind of bond's median. The formation energy is from the elements' crystals and molecules, with no correction. The electrons' responses are plain r²SCAN's. The spectrum is of independent electrons on a finer mesh, with the empty bands raised by HSE06's shift. Tauc's line is fitted where α is 30,000 to 200,000 per cm, and no gap is given where it ends well below the cells' lowest transitions. The index is at 633 nm, from ε∞ in a finite field, with that spectrum's dispersion.", "check_against_measurements": {"summary": "Against measurements on dense films and bulk glasses of oxides and oxynitrides, this method's mean error, and its root-mean-square error in a change, were: density 1% low and 5% (45 cases); Young's modulus 18% low and 21% (29 cases); index 1% high and 3% (34 cases); dielectric constant κ 3% low and 37% (76 cases); Tauc gap 13% low and 23% (31 cases, and 1 with no value). Over amorphous materials of all sorts, they were 1% high and 2% for 50 bond lengths, and 1% high and 13% for 53 coordination numbers. No formation energy or thermal conductivity was compared.", "properties": {"density": {"bar": "met", "least_change_taken_as_resolved": "12%"}, "Young's modulus": {"bar": "missed, with an error in a change of 21% (23% among films), against a bar of 11% and 64% for predicting no change", "least_change_taken_as_resolved": "26%"}, "refractive index": {"bar": "missed, with an error in a change of 4.1% among films, against a bar of 3.5% and 19% for predicting no change", "least_change_taken_as_resolved": "7%"}, "dielectric constant κ": {"bar": "missed, with an error in a change of 37% (45% among films), against a bar of 15% and 90% for predicting no change", "least_change_taken_as_resolved": "45%"}, "Tauc gap": {"bar": "missed, with an error in a change of 23%, against a bar of 9% and 39% for predicting no change", "least_change_taken_as_resolved": "26%"}, "mean bond length": {"bar": "missed, with an error in a change of 2.7% among films, against a bar of 2% and 22% for predicting no change", "least_change_taken_as_resolved": "4%"}, "mean coordination number": {"bar": "missed, with an error in a change of 13% (15% among films), against a bar of 10% and 69% for predicting no change", "least_change_taken_as_resolved": "17%"}}}, "atoms_in_the_cell": {"Al": 30, "Mg": 14, "O": 59}, "density_g_per_cm3": 3.057, "youngs_modulus_gpa": 155.375, "mean_coordination": 4.614, "mean_bond_length_angstrom": 1.877, "formation_energy_ev_per_atom": -3.146, "static_dielectric_constant": 8.625, "refractive_index": 1.667, "tauc_gap_ev": 5.002, "bulk_modulus_gpa": 115.788, "shear_modulus_gpa": 60.867, "electronic_dielectric_constant": 2.733, "hse06_gap_between_levels_at_gamma_ev": 4.812, "failures": [], "structure_from_the_learned_potential": {"cubic_cell_side_angstrom": 10.448, "positions_angstrom": {"Al": [[2.964, 6.702, 0.766], [7.459, 1.657, 7.659], [1.939, 8.505, 3.569], [2.255, 6.247, 5.82], [7.373, 0.098, 4.57], [3.291, 1.577, 0.888], [0.303, 1.626, 1.576], [9.91, 8.161, 9.803], [0.388, 1.06, 4.927], [5.724, 0.412, 9.952], [5.981, 2.95, 4.172], [7.513, 4.469, 6.515], [4.506, 8.94, 4.575], [1.168, 5.89, 8.817], [5.154, 0.966, 6.49], [2.192, 0.863, 7.153], [8.436, 5.217, 2.316], [0.707, 3.76, 3.997], [5.318, 5.865, 8.076], [3.652, 4.191, 2.504], [4.539, 2.624, 8.92], [7.037, 7.991, 3.445], [6.909, 7.965, 9.33], [10.222, 0.332, 8.133], [1.378, 2.906, 9.472], [5.108, 5.688, 5.02], [3.99, 8.65, 8.55], [9.904, 7.71, 2.088], [9.154, 7.042, 7.321], [8.346, 9.871, 1.129]], "Mg": [[5.913, 6.011, 1.162], [1.279, 8.626, 7.021], [6.744, 4.095, 9.725], [9.721, 9.094, 4.633], [6.324, 8.203, 6.385], [9.737, 6.282, 4.741], [0.636, 4.828, 1.382], [5.17, 9.531, 1.897], [0.007, 4.123, 6.729], [3.361, 3.165, 5.919], [2.579, 0.967, 3.517], [8.704, 2.555, 4.141], [7.2, 2.034, 1.368], [2.143, 9.293, 0.644]], "O": [[5.074, 4.458, 3.67], [3.514, 9.671, 3.329], [10.152, 7.766, 6.113], [3.079, 2.666, 9.972], [5.444, 7.371, 4.618], [3.601, 5.121, 5.758], [2.45, 7.793, 2.013], [3.235, 7.965, 9.99], [2.16, 1.636, 5.436], [9.579, 6.157, 1.346], [4.707, 7.386, 7.567], [5.799, 2.335, 10.331], [6.073, 7.745, 1.899], [9.975, 6.645, 8.872], [7.968, 6.373, 3.571], [1.037, 4.2, 8.331], [4.966, 4.264, 8.597], [9.143, 1.002, 1.292], [7.342, 3.68, 5.018], [2.709, 7.8, 5.044], [3.721, 2.405, 2.368], [8.265, 8.616, 10.255], [1.782, 0.703, 1.239], [7.652, 7.774, 7.753], [7.257, 4.414, 1.252], [6.047, 9.71, 3.65], [0.739, 2.058, 3.258], [7.756, 8.769, 5.047], [2.825, 9.74, 7.765], [9.615, 4.179, 3.131], [1.082, 1.484, 8.5], [6.33, 6.259, 9.58], [9.093, 0.599, 4.486], [8.972, 5.435, 6.544], [4.84, 2.168, 5.2], [8.662, 0.849, 8.508], [10.245, 2.797, 5.399], [4.079, 5.422, 1.298], [1.036, 10.004, 4.016], [0.488, 3.052, 0.523], [4.923, 9.721, 6.094], [0.942, 5.135, 5.257], [7.587, 3.415, 7.922], [7.006, 1.852, 3.281], [0.302, 7.552, 3.582], [8.562, 8.817, 2.537], [3.651, 1.936, 7.459], [5.642, 9.2, 9.194], [1.681, 5.771, 0.016], [6.974, 1.003, 6.088], [0.187, 9.187, 8.651], [4.174, 0.147, 0.41], [1.958, 4.474, 2.89], [1.898, 6.726, 7.481], [0.509, 0.112, 6.523], [6.741, 0.095, 0.909], [5.781, 1.211, 8.248], [0.216, 8.668, 0.83], [6.154, 5.555, 6.496]]}}, "structure_relaxed_by_dft": {"cubic_cell_side_angstrom": 10.438, "positions_angstrom": {"Al": [[2.964, 6.695, 0.76], [7.45, 1.648, 7.652], [1.937, 8.497, 3.557], [2.265, 6.248, 5.81], [7.364, 0.095, 4.558], [3.287, 1.571, 0.892], [0.298, 1.628, 1.574], [9.896, 8.148, 9.802], [0.389, 1.06, 4.921], [5.721, 0.407, 9.935], [5.974, 2.946, 4.163], [7.514, 4.461, 6.5], [4.489, 8.92, 4.569], [1.174, 5.888, 8.806], [5.146, 0.963, 6.481], [2.187, 0.862, 7.151], [8.422, 5.213, 2.319], [0.709, 3.758, 3.99], [5.311, 5.856, 8.06], [3.652, 4.187, 2.501], [4.53, 2.621, 8.918], [7.027, 7.987, 3.446], [6.895, 7.952, 9.326], [10.209, 0.334, 8.136], [1.379, 2.911, 9.464], [5.113, 5.68, 5.012], [3.985, 8.638, 8.529], [9.883, 7.702, 2.095], [9.144, 7.033, 7.314], [8.335, 9.861, 1.126]], "Mg": [[5.903, 6.006, 1.161], [1.271, 8.621, 7.029], [6.737, 4.092, 9.712], [9.714, 9.089, 4.644], [6.321, 8.21, 6.382], [9.728, 6.278, 4.741], [0.63, 4.826, 1.383], [5.163, 9.519, 1.897], [0.012, 4.118, 6.718], [3.356, 3.165, 5.931], [2.575, 0.962, 3.52], [8.695, 2.546, 4.131], [7.187, 2.021, 1.361], [2.13, 9.28, 0.625]], "O": [[5.073, 4.456, 3.659], [3.512, 9.664, 3.315], [10.145, 7.765, 6.113], [3.073, 2.668, 9.974], [5.448, 7.363, 4.612], [3.606, 5.115, 5.748], [2.443, 7.787, 2.002], [3.232, 7.952, 9.969], [2.158, 1.633, 5.439], [9.564, 6.152, 1.344], [4.708, 7.378, 7.55], [5.8, 2.335, 10.318], [6.073, 7.737, 1.894], [9.971, 6.64, 8.861], [7.971, 6.374, 3.574], [1.053, 4.198, 8.314], [4.955, 4.258, 8.579], [9.129, 1.002, 1.292], [7.34, 3.676, 5.001], [2.727, 7.792, 5.024], [3.719, 2.4, 2.371], [8.251, 8.6, 10.248], [1.773, 0.702, 1.226], [7.639, 7.757, 7.749], [7.243, 4.411, 1.254], [6.042, 9.698, 3.644], [0.742, 2.053, 3.254], [7.752, 8.763, 5.048], [2.815, 9.729, 7.76], [9.605, 4.171, 3.125], [1.076, 1.489, 8.494], [6.317, 6.246, 9.57], [9.086, 0.596, 4.471], [8.969, 5.43, 6.534], [4.837, 2.179, 5.207], [8.641, 0.835, 8.523], [10.233, 2.795, 5.39], [4.073, 5.411, 1.29], [1.043, 9.992, 4.021], [0.478, 3.055, 0.521], [4.914, 9.711, 6.084], [0.947, 5.132, 5.251], [7.588, 3.406, 7.908], [6.994, 1.84, 3.275], [0.301, 7.548, 3.583], [8.546, 8.812, 2.536], [3.641, 1.933, 7.466], [5.634, 9.188, 9.178], [1.678, 5.763, 0.016], [6.968, 0.999, 6.08], [0.194, 9.182, 8.66], [4.172, 0.148, 0.401], [1.958, 4.465, 2.885], [1.901, 6.727, 7.469], [0.494, 0.113, 6.519], [6.731, 0.09, 0.904], [5.771, 1.21, 8.235], [0.206, 8.666, 0.839], [6.152, 5.541, 6.488]]}}, "run_times": ["melt and quench on the learned potential PET-MAD-S 1.6 (with VASP's single points, to correct its pressure), 6 runs (98 to 103 atoms): 5,500 to 5,881 s each on 4 vCPUs (AMD EPYC).", "r²SCAN+rVV10 relaxation in VASP, 6 runs (98 to 103 atoms): 167 to 296 s each on 16 vCPUs (AMD EPYC, Intel Xeon).", "r²SCAN response to a field in VASP, 4 runs (103 atoms): 617 to 902 s each on 16 vCPUs (AMD EPYC).", "r²SCAN+rVV10 force constants in VASP, 4 runs (103 atoms): 554 to 725 s each on 16 vCPUs (AMD EPYC).", "r²SCAN+rVV10 elastic constants in VASP, 6 runs (98 to 103 atoms): 511 to 956 s each on 16 vCPUs (AMD EPYC).", "HSE06 levels in VASP, 4 runs (103 atoms): 88 to 254 s each on 16 vCPUs (AMD EPYC, Intel Xeon).", "r²SCAN optical spectrum in VASP, 4 runs (103 atoms): 311 to 658 s each on 16 vCPUs (AMD EPYC)."]}